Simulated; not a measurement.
{"formula": "ScAg3Au12", "space_group": "P4/mmm", "property": "Bader charges", "method": {"name": "r²SCAN, with Bader's analysis of the density", "program": "our DFT code", "known_error": "In our tests on over 100 crystals, our DFT code's and VASP's mean charges of an element differed by 0.01 e in the median, and by about 0.3 e at most, in perchlorates, where our DFT code's match a calculation with all the electrons."}, "notes": ["Sites are numbered by element in the order of the structure's list, and are given only where an element's atoms differ by 0.05 e or more.", "A Bader charge is not an oxidation state: in a salt it's usually smaller, and in an alloy it also counts how the atoms share the space.", "Our own script averages the atoms' charges, and gives any maximum of the density on a bond between two like atoms of a non-metal or metalloid to those atoms.", "Electrons between the atoms, as in an electride, count as an atom's unless the density has a maximum there.", "The values leave out spin–orbit coupling."], "values": {"mean_charges_e": {"Sc": 1.75, "Ag": 0.29, "Au": -0.22}, "charges_of_unlike_sites_e": {"Au1": -0.5, "Au2": -0.1, "Au3": -0.12, "Au4": -0.34, "Au5": -0.1}, "mean_basin_volumes_Å3": {"Sc": 10.1, "Ag": 15.3, "Au": 18.8}}, "structure": {"cell": {"a": 4.146, "c": 16.365}, "sites": [["Sc", "1a", 0, 0, 0], ["Ag", "1b", 0, 0, 0.5], ["Ag", "2g", 0, 0, 0.2519], ["Au", "1c", 0.5, 0.5, 0], ["Au", "1d", 0.5, 0.5, 0.5], ["Au", "2h", 0.5, 0.5, 0.251], ["Au", "4i", 0, 0.5, 0.1246], ["Au", "4i", 0, 0.5, 0.3757]], "relaxed_in": "r²SCAN", "starting_structure": "a calculated one from the Alexandria database"}, "ground_state": {"method": "r²SCAN", "program": "our DFT code", "energy_above_hull_meV_per_atom": 33, "magnetic_order": "none"}, "run_times": {"this_property": ["Our DFT code, r²SCAN single point with Bader charges (16 atoms, 768 k-points): 12 s on 16 vCPUs (AMD EPYC)."]}}